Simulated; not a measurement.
{"formula": "Zn2MnWN4", "space_group": "I-42m", "property": "magnetocrystalline anisotropy and orbital moments", "method": {"name": "r²SCAN with spin–orbit coupling, in the projected form, by second variation", "program": "dft", "known_error": "On insulators with first-row d³ or high-spin d⁵ ions in our tests, it missed the measured anisotropy by up to 0.35 meV per magnetic atom. On eight of those in the DFT code, second variation missed by up to 0.13 meV, which was half of that crystal's measured value, and gave the wrong sign for one with a tiny anisotropy. r²SCAN has no unique form for spins that can tilt. On 60 random magnets with small cells, in the DFT code but with older PAW data and coarser k-meshes, the spin–orbit part in its multicollinear form, which we trust less, differed from the projected form's by a median of 21%, and had the other sign for 6. In the projected form, second variation came within 10% of self-consistent runs for 56 of the 58 of those that had both."}, "notes": ["These values belong to the calculated collinear order, which may well not be the real one, and another order would have others.", "With so heavy an element, second variation can be a third off a self-consistent result.", "None of the insulators with first-row d³ or high-spin d⁵ ions that we set against measurement had a measured anisotropy over 0.3 meV per magnetic atom. Where the calculated one was larger, PBE and r²SCAN have differed by as much as a factor of two or three.", "The anisotropy is for 0 K, and includes the dipolar energy. We haven't tested the orbital moments against measurements.", "The remaining notes are on the crystal's structure and ground state.", "r²SCAN can choose the wrong magnetic order, or give one to a crystal that really has none."], "caution": "The crystal's structure or ground state is in some doubt; see the notes after the results.", "values": {"anisotropy_constant_MJ_per_m3": 0.53, "anisotropy_energy_meV_per_magnetic_atom": 0.32, "easy_axis": "c", "hard_axis": "[1 −1 0]", "direction_is_clear_of_the_known_error": false, "orbital_moments_μB": {"spins along c": {"Mn": 0.002}, "spins along [110]": {"Mn": 0.0}}}, "structure": {"cell": {"a": 4.674, "c": 9.058}, "sites": [["Zn", "4d", 0, 0.5, 0.25], ["Mn", "2a", 0, 0, 0], ["W", "2b", 0, 0, 0.5], ["N", "8i", 0.2313, 0.2313, 0.3803]], "relaxed_in": "r²SCAN", "starting_structure": "a calculated one from the Alexandria database"}, "ground_state": {"method": "r²SCAN", "program": "dft", "energy_above_hull_meV_per_atom": 13, "magnetic_order": "antiferromagnetic"}, "notes_on_the_results": {"notes": ["In the calculated order, spins are opposed in all of the Mn–Mn pairs at 4.67 Å and in half at 5.61 Å. The real crystal's pattern can be another.", "Spin–orbit coupling is added to the collinear state by second variation. In r²SCAN the spin moments within atomic spheres are Mn ±3.85 μB. Without spin–orbit coupling, and on a rough k-mesh, the gap is about 1.4 eV.", "The easiest direction comes out as c. Spins along [110] cost 0.325 meV per magnetic atom more, and along [1 −1 0], the hardest, 0.350. The barrier between the first two is K = 0.53 MJ/m³. In our tests on insulators semilocal functionals have missed by as much as this K, so which direction is easiest is in some doubt. The order has less symmetry than the crystal, and this is for the domain whose spins are reversed by the shortest step along [1 −1 1] and kept by that along [111].", "In meV per magnetic atom, the energy along [110] less that along c is made of +0.312 from spin–orbit coupling in second variation and +0.012 from the dipolar fields between the atoms (without a sample's shape). Half the change in each element's spin–orbit energy is Zn +0.002, Mn +0.119, W +0.190, N −0.001. That splits what two elements cause together equally between them, and would add up to the first part if second order were exact.", "Orbital moments are means over a site's atoms, projected on orthogonalised (Löwdin) atomic orbitals, in second variation, and positive where parallel to the atom's spin.", "The dipolar part is summed over the spin density of the run without spin–orbit coupling. It leaves out each atom's field on itself, taking an atom to be all the points that lie nearest to it. With touching spheres as the atoms, it would be +0.021 meV per magnetic atom, in place of +0.012.", "In its projected form, r²SCAN sees the spin density only along the direction that is being tested, so a tilt of the spins away from that direction has no exchange field.", "The finest k-mesh has 384 points, with a smearing of 0.05 eV. The directions are compared by their free energies at that smearing. The PAW data and the cutoff, of 561 eV, are the defaults of the DFT code.", "The remaining notes are on the crystal's structure and ground state.", "Without a U, the gap in r²SCAN of a compound with moments on an open d shell can be several times too narrow."]}, "run_times": {"this_property": ["r²SCAN single point (16 atoms, 48 k-points, spin-polarised): 20 s on 4 vCPUs (Intel Xeon).", "NumPy and SciPy, dipolar sum over the spin density: 8 s on 4 vCPUs (Intel Xeon).", "r²SCAN single point with force-theorem magnetic anisotropy, continued from the converged state (16 atoms, 48 k-points, 384-point k-mesh for the non-self-consistent bands, spin-polarised): 3.2 min on 4 vCPUs (Intel Xeon).", "Together these used 15 vCPU-minutes."]}}